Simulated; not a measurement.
{"series": "surface segregation, as the dopant changes (crystal: Si; face: (001)-2×1; cover: H; strain: strained by +1.5% in its plane)", "what_changes": "the dopant", "about": "These values are gathered from the members' own records, and the series may have further members that aren't given here. A pair of members is compared in the methods that have both. The methods disagree on it if two put it in opposite orders, each by more than any stated margin, and it's otherwise too close to tell if one is within that margin. Signs are counted likewise. A percentage is null where the mean size is within the margin. Agreement between methods doesn't show that they're right.", "quantities": [{"quantity": "the segregation energy from a deep layer to the lowest site in the outermost layer of the atoms that it replaces, with any cover left in place, in eV", "methods_and_checks": ["Plane-wave PAW DFT on slabs in VASP 6.6.1, with no zero-point terms. The structures were relaxed with r²SCAN+rVV10, and any other method is a single point on those. This sort of step missed our check against measurements. Against 6 measured segregation enthalpies on Si(001) and Ge(001), r²SCAN+rVV10 was off by 0.29 eV on average (53% of their mean size), and too low in 4. On the same structures the error was 0.30 eV (53%) in HSE06-D3(BJ), 0.26 eV (47%) in rev-vdW-DF2, 0.28 eV (51%) in RPBE. Of 9 differences over 0.3 eV between those cases, r²SCAN+rVV10 had the right sign in 8, and was off by 0.39 eV (72%) on average. The references are all one laboratory's, from growth that may not have reached equilibrium, and no compound was checked. These checks, and any counts of repeated searches, are from calculations in our DFT code, another code. On our DFT code's structures for 81 cases, VASP's barriers and energies differed from that code's by a mean 0.016 eV in r²SCAN+rVV10 (1.4% of their mean size), by 0.009 eV or less in HSE06-D3(BJ) and RPBE (under 1%), and by 0.031 eV in rev-vdW-DF2 (3%). In the 38 quickest of 64 cases that were repeated whole, r²SCAN+rVV10's values differed by a median 0.013 eV (1%). But three of those searches ended with another path or site, and had values up to fourfold, or 1.5 eV, apart. RPBE has no dispersion term, so can put a state that dispersion binds, as it does a large adsorbed molecule, far too high. The methods' agreement is therefore also counted without it. "], "members": [{"member": "Al", "note": "Its own record lists a doubt.", "r²SCAN+rVV10": 0.09, "rev-vdW-DF2": 0.03, "RPBE": 0.05}, {"member": "Ga", "note": "Its own record lists a doubt.", "r²SCAN+rVV10": 0.3, "rev-vdW-DF2": 0.21, "RPBE": 0.18}, {"member": "In", "note": "Its own record lists a doubt.", "r²SCAN+rVV10": -0.09, "HSE06-D3(BJ)": -0.08, "rev-vdW-DF2": -0.16, "RPBE": -0.22}, {"member": "Sb", "note": "Its own record lists a doubt.", "HSE06-D3(BJ)": 0.34, "rev-vdW-DF2": 0.26, "RPBE": 0.26}, {"member": "Sn", "r²SCAN+rVV10": -0.08, "HSE06-D3(BJ)": -0.06, "rev-vdW-DF2": -0.1, "RPBE": -0.09}]}, {"quantity": "the segregation energy from a deep layer to the lowest site in the second outermost layer of the atoms that it replaces, with any cover left in place, in eV", "methods_and_checks": ["Plane-wave PAW DFT on slabs in VASP 6.6.1, with no zero-point terms. The structures were relaxed with r²SCAN+rVV10, and any other method is a single point on those. This sort of step missed our check against measurements. Against 6 measured segregation enthalpies on Si(001) and Ge(001), r²SCAN+rVV10 was off by 0.29 eV on average (53% of their mean size), and too low in 4. On the same structures the error was 0.30 eV (53%) in HSE06-D3(BJ), 0.26 eV (47%) in rev-vdW-DF2, 0.28 eV (51%) in RPBE. Of 9 differences over 0.3 eV between those cases, r²SCAN+rVV10 had the right sign in 8, and was off by 0.39 eV (72%) on average. The references are all one laboratory's, from growth that may not have reached equilibrium, and no compound was checked. These checks, and any counts of repeated searches, are from calculations in our DFT code, another code. On our DFT code's structures for 81 cases, VASP's barriers and energies differed from that code's by a mean 0.016 eV in r²SCAN+rVV10 (1.4% of their mean size), by 0.009 eV or less in HSE06-D3(BJ) and RPBE (under 1%), and by 0.031 eV in rev-vdW-DF2 (3%). In the 38 quickest of 64 cases that were repeated whole, r²SCAN+rVV10's values differed by a median 0.013 eV (1%). But three of those searches ended with another path or site, and had values up to fourfold, or 1.5 eV, apart. RPBE has no dispersion term, so can put a state that dispersion binds, as it does a large adsorbed molecule, far too high. The methods' agreement is therefore also counted without it. "], "members": [{"member": "Al", "note": "Its own record lists a doubt.", "r²SCAN+rVV10": 0.03, "HSE06-D3(BJ)": 0.05, "rev-vdW-DF2": 0.02, "RPBE": 0.03}, {"member": "Ga", "note": "Its own record lists a doubt.", "rev-vdW-DF2": 0.07, "RPBE": 0.06}, {"member": "In", "note": "Its own record lists a doubt.", "r²SCAN+rVV10": -0.16, "HSE06-D3(BJ)": -0.2, "rev-vdW-DF2": -0.16, "RPBE": -0.19}, {"member": "Sb", "note": "Its own record lists a doubt.", "HSE06-D3(BJ)": -0.06}, {"member": "Sn", "r²SCAN+rVV10": -0.19, "HSE06-D3(BJ)": -0.16, "rev-vdW-DF2": -0.19, "RPBE": -0.17}]}, {"quantity": "the segregation energy from a deep layer to a bare top site, whose covering atom goes to the gas as half a molecule, in eV", "methods_and_checks": ["Plane-wave PAW DFT on slabs in VASP 6.6.1, with no zero-point terms. The structures were relaxed with r²SCAN+rVV10, and any other method is a single point on those. This sort of step missed our check against measurements. Against 6 measured segregation enthalpies on Si(001) and Ge(001), r²SCAN+rVV10 was off by 0.29 eV on average (53% of their mean size), and too low in 4. On the same structures the error was 0.30 eV (53%) in HSE06-D3(BJ), 0.26 eV (47%) in rev-vdW-DF2, 0.28 eV (51%) in RPBE. Of 9 differences over 0.3 eV between those cases, r²SCAN+rVV10 had the right sign in 8, and was off by 0.39 eV (72%) on average. The references are all one laboratory's, from growth that may not have reached equilibrium, and no compound was checked. These checks, and any counts of repeated searches, are from calculations in our DFT code, another code. On our DFT code's structures for 81 cases, VASP's barriers and energies differed from that code's by a mean 0.016 eV in r²SCAN+rVV10 (1.4% of their mean size), by 0.009 eV or less in HSE06-D3(BJ) and RPBE (under 1%), and by 0.031 eV in rev-vdW-DF2 (3%). In the 38 quickest of 64 cases that were repeated whole, r²SCAN+rVV10's values differed by a median 0.013 eV (1%). But three of those searches ended with another path or site, and had values up to fourfold, or 1.5 eV, apart. RPBE has no dispersion term, so can put a state that dispersion binds, as it does a large adsorbed molecule, far too high. The methods' agreement is therefore also counted without it. "], "members": [{"member": "Al", "note": "Its own record lists a doubt.", "r²SCAN+rVV10": -0.19, "HSE06-D3(BJ)": -0.4, "rev-vdW-DF2": -0.18, "RPBE": -0.26}, {"member": "Ga", "note": "Its own record lists a doubt.", "r²SCAN+rVV10": -0.17, "HSE06-D3(BJ)": -0.4, "rev-vdW-DF2": -0.2, "RPBE": -0.36}, {"member": "In", "note": "Its own record lists a doubt.", "r²SCAN+rVV10": -0.58, "HSE06-D3(BJ)": -0.73, "rev-vdW-DF2": -0.6, "RPBE": -0.72}, {"member": "Sb", "note": "Its own record lists a doubt.", "r²SCAN+rVV10": -1.16, "HSE06-D3(BJ)": -1.03, "rev-vdW-DF2": -1.21, "RPBE": -1.39}], "agreement": {"margin": 0.03, "all methods but RPBE": {"on_each_member's_sign": {"agree": 4, "disagree": 0}, "on_each_pair's_order": {"agree": 5, "disagree": 0, "too_close_to_tell": 1}}, "all methods": {"on_each_member's_sign": {"agree": 4, "disagree": 0}, "on_each_pair's_order": {"agree": 5, "disagree": 0, "too_close_to_tell": 1}}, "HSE06-D3(BJ) against r²SCAN+rVV10": {"on_each_member's_sign": {"agree": 4, "disagree": 0}, "on_each_pair's_order": {"agree": 5, "disagree": 0, "too_close_to_tell": 1}, "mean_difference": -0.115, "mean_absolute_difference_as_percent_of_the_mean_size": 34.3, "mean_absolute_difference_in_changes_between_members_as_percent_of_their_mean_size": 33.9}, "rev-vdW-DF2 against r²SCAN+rVV10": {"on_each_member's_sign": {"agree": 4, "disagree": 0}, "on_each_pair's_order": {"agree": 5, "disagree": 0, "too_close_to_tell": 1}, "mean_difference": -0.0225, "mean_absolute_difference_as_percent_of_the_mean_size": 5.2, "mean_absolute_difference_in_changes_between_members_as_percent_of_their_mean_size": 5.7}, "RPBE against r²SCAN+rVV10": {"on_each_member's_sign": {"agree": 4, "disagree": 0}, "on_each_pair's_order": {"agree": 5, "disagree": 0, "too_close_to_tell": 1}, "mean_difference": -0.158, "mean_absolute_difference_as_percent_of_the_mean_size": 30.0, "mean_absolute_difference_in_changes_between_members_as_percent_of_their_mean_size": 15.8}}}]}